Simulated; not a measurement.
{"property": "formation energy and charge levels of a defect in a 2D semiconductor or insulator", "host": "monolayer GaS (GaSe type)", "formula": "GaS", "defect": "an adatom of S", "symbol": "S_ad", "series": ["Adatoms on monolayer GaS, with what is put in changing", "Monolayers with S as an adatom, with the host changing"], "method": "Plane-wave PAW DFT in our DFT code, on a free-standing monolayer that repeats only in its plane, with no symmetry and no vibrations. r²SCAN+rVV10 made 87 rough relaxations in a cell of 48 sites at one k-point, from different sites, remade bonds, random moves and net spins, and from the lowest neutral shapes among 120 relaxations in the learned potential PET-MAD and in another. r²SCAN+rVV10 relaxed the lowest few at each charge in the main cell of 144 sites at Γ, and HSE06, which has no dispersion here, relaxed the lowest few of those, and each charge's shape at the next. r²SCAN+rVV10 also tried HSE06's lowest. rev-vdW-DF2 relaxed only r²SCAN+rVV10's lowest, or failing that HSE06's. Each of these three functionals has its own lattice, which is held. Forces were brought under 0.025 eV/Å. The charges from −2 to +2 were tried. The screened hybrid is a single point on HSE06's structure. It is r²SCAN with a share of exact exchange that follows the sheet's calculated screening, from 15% at short range to 100% at long range. Spin–orbit coupling is only in the values that name it, which are single points with any moment along the normal. Each listed charge's lowest state in the main cell was tested by our DFT code's search for lower electronic states. A charged cell is corrected to a lone defect by our own form of the dielectric-slab correction (after Komsa and others, Phys. Rev. X 4, 031044), with r²SCAN+rVV10's static polarisabilities and the far atoms' potentials.", "lab_check_and_known_error": "This kind missed its lab check for levels, sites and ionisation energies, and passed it for the type of doping. The levels were measured by tunnelling in Mo and W dichalcogenides on substrates, while these sheets are free, and are themselves uncertain by 0.1 to 0.35 eV. With spin–orbit shifts added, HSE06's one-electron levels missed 21 measured depths by 0.30 eV on average (14% of the gap, against a mark of 10%), mostly by being shallower, and ordered 87% of clearly different pairs rightly. Its charge transition levels missed 12 by 0.29 eV (15%), the screened hybrid's by 0.27 (14%), and both ordered only 55% rightly. HSE06 had the measured type of doping in 24 of 26 cases, and the site, shape or spin in 10 of 14, some of them measured on thicker crystals, and two hosts' ionisation energies missed by 3% on average. Before doubtful measurements were set aside those were 25 of 29, 10 of 15 and, for three hosts, 6%. No formation energy was checked against a measurement. In r²SCAN+rVV10, and mostly in Mo and W dichalcogenides, a cell about twice as large moved formation energies and levels by 0.02 eV on average (under 1% of the mean energy or gap), though a shallow carrier's can move by 0.2. In that functional VASP repeated 49 formation energies to 0.02 eV on average (0.7% of their mean size), and 99 levels to under 0.01 eV (0.3% of the gap). In 59 cases from across this kind, a search with three times the starts found an HSE06 state that was over 0.1 eV lower (4% of a typical gap) at 10 of 195 charges, by up to 0.85 eV, though at none in a Mo or W dichalcogenide.", "definitions": "A defect counts as named while its guests stay near their sites and no other atom leaves its own by most of a bond. Other defects of the same atoms, such as swaps, weren't searched in full. Charge transition levels are thermodynamic, between the lowest shapes and spins found at each charge, and include the weakly screened energy of charging a sheet in vacuum. Of the band gaps, only the screened hybrid's and G₀W₀'s have that energy too, so a level just beyond another method's edge (a negative depth) can be inside a free sheet's gap. The screened hybrid's depths can be a few tenths of an eV too large, as its gap is mostly wider than G₀W₀'s and lacks spin–orbit coupling. A substrate or a dielectric would narrow the gap, and make donors and acceptors shallower. A carrier spreads over the cell if its mean weight on the outer half of the atoms is over 60% of that on all. A charge that is only such a carrier isn't counted, and a method that doesn't hold a charge has no value for its levels. A defect that is positive at mid-gap acts as a donor, and one that is negative as an acceptor, while a neutral one may still be a deep trap. There two charges are given where a level lies within 0.1 eV, and a neutral defect's spread carrier counts as given up. The screening length is 2π times the in-plane polarisability. One-electron levels are Kohn–Sham eigenvalues above that method's valence band, aligned by the far atoms with no charge correction. They're among the ten bands on either side of the last filled one, less those that spread over the cell. Without spin or spin–orbit coupling each holds two electrons. HSE06's solid reservoirs have r²SCAN+rVV10's cells, which are scaled to its own minimum unless they hold layers, chains or molecules. In a limit that is rich in one of the host's elements, the monolayer sets the other's, and no further compound is considered. A method in which the monolayer is unstable against its elements has no such limits. Heights count from the bent sheet, and nearest atoms are in Å from the defect's middle, with z along the normal. Moments are Hirshfeld's. A small v is a vacancy.", "notes": ["In HSE06 and r²SCAN+rVV10 neutral S_ad is metastable, since the same atoms are lower as another defect, which is described at the end. No barrier between them was calculated, and no other neutral value is of that form.", "In the screened hybrid the charge +2 isn't listed as stable, since it's the lowest only at Fermi levels where the perfect sheet itself traps carriers, or within 0.05 eV of those.", "In HSE06 the charge -1 is stable over less than 0.15 eV, which is within the method's error."], "host_values": {"lattice_constants_Å": {"HSE06": [3.598], "r²SCAN+rVV10": [3.577], "rev-vdW-DF2": [3.61]}, "bonds_in_HSE06_Å": {"Ga–S": [2.33], "Ga–Ga": [2.46]}, "band_gap_eV": {"HSE06": 3.24, "screened hybrid": 4.29, "r²SCAN+rVV10": 2.81, "rev-vdW-DF2": 2.43, "r²SCAN+rVV10 with spin–orbit coupling": 2.8, "G₀W₀ from r²SCAN, on HSE06's structure": 4.25}, "valence_band_from_the_vacuum_eV": {"HSE06": -6.78, "screened hybrid": -7.34, "r²SCAN+rVV10": -6.49, "rev-vdW-DF2": -6.45, "r²SCAN+rVV10 with spin–orbit coupling": -6.49}, "static_screening_length_in_r²SCAN+rVV10_Å": 32.8, "carriers_trapped_by_the_perfect_sheet": {"about": "In the same cells and methods, the sheet with no defect was searched for a pair of holes or of electrons that traps itself, from joined atoms and broken bonds, and in HSE06 for a single carrier, from a few distortions. A positive depth means that they are lower trapped than in the band, and a negative one that the state is metastable. No barrier to trapping was calculated, and none of this was checked against a measurement.", "states": [{"carriers": "two electrons", "structure_in_HSE06": "Of the host's atoms, these have drawn together: Ga–Ga from 4.36 to 2.71 Å. Of the host's atoms, these have drawn apart: Ga–S from 2.33 to 3.26 Å and Ga–S from 2.33 to 3.27 Å.", "transition": "(0/-2)", "below_the_conduction_band_eV": {"HSE06": -0.64, "screened hybrid": -0.13, "r²SCAN+rVV10": -0.77}}, {"carriers": "a hole", "structure_in_HSE06": "No bond is made or broken. The largest moment is 0.12 μB, on Ga.", "transition": "(+1/0)", "above_the_valence_band_eV": {"HSE06": -0.27, "screened hybrid": 0.25}}, {"carriers": "two holes", "structure_in_HSE06": "Of the host's atoms, these have drawn apart: Ga–Ga from 2.46 to 4.32 Å.", "transition": "(+2/0)", "above_the_valence_band_eV": {"HSE06": -0.43, "screened hybrid": 0.01, "r²SCAN+rVV10": -0.83}}]}, "formation_energy_eV_per_formula_unit": {"HSE06": -1.55, "r²SCAN+rVV10": -1.46, "rev-vdW-DF2": -1.28}}, "formation_energy_when_neutral_eV": {"caution": "Some of these results are doubtful; see the notes after them.", "from α-S": {"HSE06": 1.54, "r²SCAN+rVV10": 1.51, "rev-vdW-DF2": 1.42}, "Ga-rich": {"HSE06": 3.09, "r²SCAN+rVV10": 2.97, "rev-vdW-DF2": 2.7}, "S-rich": {"HSE06": 1.54, "r²SCAN+rVV10": 1.51, "rev-vdW-DF2": 1.42}, "notes_on_the_results": {"caution": ["At the charge 0 the same atoms were 1.3 eV lower as another defect, in HSE06, which isn't counted."]}}, "energy_released_as_the_free_neutral_atom_joins_the_sheet_eV": {"HSE06": 1.29, "r²SCAN+rVV10": 1.56, "rev-vdW-DF2": 1.73}, "charge_with_the_Fermi_level_at_mid_gap": {"HSE06": "0", "screened hybrid": "0", "r²SCAN+rVV10": "0", "rev-vdW-DF2": "0"}, "charges_stable_within_the_gap": {"HSE06": [1, 0, -1], "screened hybrid": [1, 0, -1]}, "charge_transition_levels": [{"transition": "(+2/+1)", "from_the_vacuum_eV": {"HSE06": -7.02, "screened hybrid": -7.21, "r²SCAN+rVV10": -7.22, "r²SCAN+rVV10 with spin–orbit coupling": -7.22}, "above_the_valence_band_eV": {"HSE06": -0.24, "screened hybrid": 0.12, "r²SCAN+rVV10": -0.72, "r²SCAN+rVV10 with spin–orbit coupling": -0.73}, "below_the_conduction_band_eV": {"HSE06": 3.48, "screened hybrid": 4.17, "r²SCAN+rVV10": 3.53, "r²SCAN+rVV10 with spin–orbit coupling": 3.53}, "notes_on_the_results": {"caution": ["In HSE06 and the screened hybrid the perfect sheet's own level for trapped holes is deeper than this one or within 0.2 eV of it, so in this step the defect holds them little better, if at all."]}}, {"transition": "(+1/0)", "caution": "Some of these results are doubtful; see the notes after them.", "from_the_vacuum_eV": {"HSE06": -6.58, "screened hybrid": -6.63, "r²SCAN+rVV10": -6.6, "r²SCAN+rVV10 with spin–orbit coupling": -6.6}, "above_the_valence_band_eV": {"HSE06": 0.2, "screened hybrid": 0.71, "r²SCAN+rVV10": -0.11, "r²SCAN+rVV10 with spin–orbit coupling": -0.11}, "below_the_conduction_band_eV": {"HSE06": 3.04, "screened hybrid": 3.59, "r²SCAN+rVV10": 2.91, "r²SCAN+rVV10 with spin–orbit coupling": 2.91}, "notes_on_the_results": {"caution": ["At the charge 0 the same atoms were 1.3 eV lower as another defect, in HSE06, which isn't counted."]}}, {"transition": "(0/-1)", "caution": "Some of these results are doubtful; see the notes after them.", "from_the_vacuum_eV": {"HSE06": -3.61, "screened hybrid": -3.63, "r²SCAN+rVV10": -3.49, "rev-vdW-DF2": -3.73, "r²SCAN+rVV10 with spin–orbit coupling": -3.49}, "above_the_valence_band_eV": {"HSE06": 3.17, "screened hybrid": 3.71, "r²SCAN+rVV10": 3.0, "rev-vdW-DF2": 2.72, "r²SCAN+rVV10 with spin–orbit coupling": 3.0}, "below_the_conduction_band_eV": {"HSE06": 0.07, "screened hybrid": 0.58, "r²SCAN+rVV10": -0.2, "rev-vdW-DF2": -0.29, "r²SCAN+rVV10 with spin–orbit coupling": -0.2}, "notes_on_the_results": {"caution": ["At the charge 0 the same atoms were 1.3 eV lower as another defect, in HSE06, which isn't counted."]}}, {"transition": "(-1/-2)", "caution": "Some of these results are doubtful; see the notes after them.", "from_the_vacuum_eV": {"HSE06": -3.01, "screened hybrid": -3.0, "r²SCAN+rVV10": -3.1, "rev-vdW-DF2": -3.56, "r²SCAN+rVV10 with spin–orbit coupling": -3.1}, "above_the_valence_band_eV": {"HSE06": 3.77, "screened hybrid": 4.34, "r²SCAN+rVV10": 3.4, "rev-vdW-DF2": 2.89, "r²SCAN+rVV10 with spin–orbit coupling": 3.4}, "below_the_conduction_band_eV": {"HSE06": -0.53, "screened hybrid": -0.05, "r²SCAN+rVV10": -0.59, "rev-vdW-DF2": -0.46, "r²SCAN+rVV10 with spin–orbit coupling": -0.59}, "notes_on_the_results": {"caution": ["In HSE06 and the screened hybrid the perfect sheet's own level for trapped electrons is deeper than this one or within 0.2 eV of it, so in this step the defect holds them little better, if at all. At the charge -2 the same atoms were 0.7 eV lower as another defect, in HSE06, which isn't counted."]}}], "agreement_of_the_methods": "HSE06, r²SCAN+rVV10 and rev-vdW-DF2 agree on the sign of the formation energy from the elements, and span 0.12 eV, or 8% of the largest. HSE06, screened hybrid, r²SCAN+rVV10 and rev-vdW-DF2 agree on its charge at mid-gap. From the vacuum, the 3 functionals' (+2/+1) levels span 0.20 eV, or 6% of HSE06's gap. From the vacuum, the 3 functionals' (+1/0) levels span 0.05 eV, or 2% of HSE06's gap. From the vacuum, the 4 functionals' (0/-1) levels span 0.24 eV, or 7% of HSE06's gap. From the vacuum, the 4 functionals' (-1/-2) levels span 0.56 eV, or 17% of HSE06's gap.", "states": [{"charge": 2, "method": "HSE06", "net_spin_μB": 0, "structure": "One Ga lies 1.35 Å outwards and 0.23 Å sideways from a site of Ga, with 4 S at 2.20 (×2), 2.26 and 2.47 Å. From it, that site's other neighbours are 1 Ga at 3.87 Å. One S lies 1.23 Å inwards and 0.53 Å sideways from a site of S, with 4 Ga at 2.26, 2.55 (×2) and 2.61 Å. One S lies 1.66 Å beyond the sheet's outer plane of atoms, bridging two atoms, with 1 S at 2.10 Å and 1 Ga at 2.20 Å. Those two sites are 2.34 Å apart. The sheet bends by 0.3 Å across the cell.", "Bader_charges_e": ["Ga +1.34", "S -0.99", "S -0.28"], "one_electron_levels_in_the_gap_eV": {"HSE06": ["2.55: empty, 54% on Ga, 46% on S", "2.66: empty, 57% on S, 43% on Ga", "2.99: empty, 55% on Ga, 45% on S", "3.05: empty, 61% on Ga, 39% on S", "3.15: empty, 53% on Ga, 47% on S"], "r²SCAN+rVV10 with spin–orbit coupling": ["2.02 (×2): empty", "2.06 (×2): empty", "2.46 (×2): empty", "2.59 (×2): empty", "2.66 (×2): empty", "2.74 (×2): empty"]}, "charge_correction_eV": 3.2, "nearest_atoms": ["Ga 0.34 0.72 2.60", "S -0.94 -0.22 0.99", "S 1.55 -0.49 3.98", "S 2.34 -0.60 2.04", "S 0.37 2.93 2.59", "Ga 0.14 0.36 -1.25", "Ga -3.33 0.68 0.89", "Ga -1.30 -2.80 0.90", "S -3.10 -3.55 2.14", "S -4.85 -0.51 2.14", "S -1.50 -0.59 -2.48", "S 0.37 -3.64 2.24", "S -3.20 2.53 2.26", "Ga -3.35 0.55 -1.55", "Ga -1.42 -2.75 -1.55"], "next_states_found": [{"higher_by_eV": {"HSE06": 0.78}, "net_spin_μB": 0, "structure": "One S lies 1.37 Å beyond the sheet's outer plane of atoms, bridging two atoms, with 2 S at 2.10 Å."}, {"higher_by_eV": {"HSE06": 1.42}, "net_spin_μB": 0, "structure": "One Ga lies 1.54 Å outwards and 0.08 Å sideways from a site of Ga, with 4 S at 2.15, 2.31 (×2) and 2.37 Å. From it, that site's other neighbours are 1 Ga at 4.08 Å. One S lies 0.95 Å from the sheet's middle plane, in a hollow, with 4 Ga at 2.37, 2.41 and 2.54 (×2) Å. One S lies 2.28 Å outwards and 0.70 Å sideways from a site of S, with 1 Ga at 2.15 Å. From it, that site's other neighbours are 2 Ga at 4.48 and 4.51 Å. Those two sites are 2.34 Å apart. The sheet bends by 0.3 Å across the cell."}]}, {"charge": 1, "method": "HSE06", "net_spin_μB": 1, "structure": "One S lies 1.82 Å beyond the sheet's outer plane of atoms, in line with a site of S along the normal, with 1 S at 1.99 Å.", "largest_moments_μB": ["S 0.74", "S 0.11"], "Bader_charges_e": ["S +0.09"], "one_electron_levels_in_the_gap_eV": {"HSE06": ["2.81: up, empty, 56% on Ga, 44% on S", "0.63: down, empty, 87% on S, 13% on Ga", "2.87: down, empty, 58% on Ga, 42% on S"], "r²SCAN+rVV10 with spin–orbit coupling": ["0.05: empty", "2.38: empty", "2.44: empty"]}, "charge_correction_eV": 0.81, "nearest_atoms": ["S 0.00 0.00 4.08", "S -0.11 -0.06 2.09", "Ga 1.92 1.10 1.16", "Ga -2.04 1.11 1.16", "Ga -0.05 -2.33 1.16"], "next_states_found": [{"higher_by_eV": {"HSE06": 0.3}, "net_spin_μB": 1, "structure": "One Ga lies 1.47 Å outwards and 0.19 Å sideways from a site of Ga, with 4 S at 2.22 (×3) and 2.45 Å. From it, that site's other neighbours are 1 Ga at 3.95 Å. One S lies 1.68 Å beyond the sheet's outer plane of atoms, bridging two atoms, with 1 S at 2.10 Å and 1 Ga at 2.23 Å."}]}, {"charge": 0, "method": "HSE06", "net_spin_μB": 0, "structure": "One S lies 1.89 Å beyond the sheet's outer plane of atoms, in line with a site of S along the normal, with 1 S at 1.98 Å.", "Bader_charges_e": ["S -0.27"], "one_electron_levels_in_the_gap_eV": {"HSE06": ["0.63 (×2): filled, 87% on S, 13% on Ga", "3.14: empty, 61% on Ga, 39% on S"], "r²SCAN+rVV10 with spin–orbit coupling": ["0.65 (×2): filled", "0.69 (×2): filled", "2.69 (×2): empty"]}, "nearest_atoms": ["S 0.00 0.00 4.18", "S 0.00 0.00 2.21", "Ga -1.87 1.08 1.22", "Ga 0.00 -2.16 1.22", "Ga 1.88 1.08 1.22"], "next_states_found": [{"higher_by_eV": {"HSE06": 0.05}, "net_spin_μB": 0, "structure": "One S lies 0.35 Å outwards and 0.87 Å sideways from a site of S, with 1 S at 2.02 Å and 2 Ga at 2.35 Å. From it, that site's other neighbours are 1 Ga at 3.36 Å. One S lies 1.04 Å outwards and 1.02 Å sideways from a site of S, with 1 S at 2.02 Å and 1 Ga at 2.28 Å. The sheet bends by 0.2 Å across the cell."}, {"higher_by_eV": {"HSE06": 1.19}, "net_spin_μB": 2, "structure": "One Ga lies 1.75 Å outwards from a site of Ga, with 4 S at 2.21 and 2.31 (×3) Å. From it, that site's other neighbours are 1 Ga at 4.26 Å. One S lies 2.87 Å beyond the sheet's outer plane of atoms, with 1 Ga at 2.21 Å."}]}, {"charge": -1, "method": "HSE06", "net_spin_μB": 1, "structure": "One Ga lies 1.67 Å outwards from a site of Ga, with 4 S at 2.23 and 2.31 (×3) Å. From it, that site's other neighbours are 1 Ga at 3.72 Å. One S lies 2.81 Å beyond the sheet's outer plane of atoms, leaning from its nearest atom, with 1 Ga at 2.23 Å.", "largest_moments_μB": ["S 0.90"], "Bader_charges_e": ["Ga +1.36", "S -0.50"], "one_electron_levels_in_the_gap_eV": {"HSE06": ["0.03: up, filled, 63% on S, 37% on Ga", "0.10 (×2): up, filled, 66% on S, 34% on Ga", "0.86: up, filled, 51% on S, 49% on Ga", "0.04: down, filled, 64% on S, 36% on Ga", "0.07: down, filled, 65% on S, 35% on Ga", "0.14: down, filled, 72% on S, 28% on Ga", "0.86: down, filled, 51% on S, 49% on Ga", "1.95: down, empty, 91% on S, 9% on Ga"], "r²SCAN+rVV10 with spin–orbit coupling": ["0.03 (×3): filled", "0.06: filled", "0.11 (×2): filled", "0.28: filled", "0.87 (×2): filled", "1.37: empty"]}, "charge_correction_eV": 0.85, "nearest_atoms": ["Ga 0.09 0.05 2.96", "S -0.19 -0.11 5.17", "Ga 0.11 0.06 -0.77", "S -1.87 -1.08 2.45", "S 0.12 2.32 2.48", "S 2.07 -1.05 2.49", "Ga -1.68 3.13 1.23", "Ga 1.88 -3.02 1.23", "Ga 3.66 0.07 1.21", "Ga 1.89 3.14 1.21", "Ga -1.68 -3.05 1.22", "Ga -3.48 0.07 1.22"], "next_states_found": [{"higher_by_eV": {"HSE06": 0.2}, "net_spin_μB": 1, "structure": "One S lies 1.24 Å outwards and 1.05 Å sideways from a site of S, with 1 S at 2.02 Å and 1 Ga at 2.35 Å. From it, that site's other neighbours are 2 Ga at 3.46 and 3.55 Å. One S lies 0.66 Å outwards and 0.90 Å sideways from a site of S, with 1 S at 2.02 Å and 2 Ga at 2.36 and 2.42 Å. The sheet bends by 0.2 Å across the cell."}, {"higher_by_eV": {"HSE06": 0.25}, "net_spin_μB": 1, "structure": "One S lies 2.07 Å beyond the sheet's outer plane of atoms, in line with a site of S along the normal, with 1 S at 1.99 Å."}]}, {"charge": -2, "method": "HSE06", "net_spin_μB": 0, "structure": "One S lies 1.24 Å outwards and 1.17 Å sideways from a site of S, with 1 S at 2.03 Å and 1 Ga at 2.33 Å. From it, that site's other neighbours are 2 Ga at 3.30 and 3.58 Å. One S lies 1.00 Å outwards and 1.03 Å sideways from a site of S, with 1 S at 2.03 Å and 1 Ga at 2.29 Å. Of the host's atoms, these have drawn together: Ga–Ga from 3.60 to 2.63 Å. Of the host's atoms, these have drawn apart: Ga–S from 2.33 to 2.91 Å. The sheet bends by 0.2 Å across the cell.", "Bader_charges_e": ["S -0.44", "S -0.50"], "one_electron_levels_in_the_gap_eV": {"HSE06": ["0.04: filled, 63% on S, 37% on Ga", "0.09: filled, 64% on S, 36% on Ga", "0.18: filled, 68% on S, 32% on Ga", "0.30: filled, 70% on S, 30% on Ga", "0.38: filled, 67% on S, 33% on Ga", "0.94: filled, 85% on S, 15% on Ga", "1.66: filled, 57% on Ga, 43% on S"], "r²SCAN+rVV10 with spin–orbit coupling": ["0.04 (×2): filled", "0.10 (×2): filled", "0.18 (×2): filled", "0.33 (×2): filled", "0.39 (×2): filled", "1.01 (×2): filled", "1.71 (×2): filled"]}, "charge_correction_eV": 3.21, "nearest_atoms": ["S 0.99 0.33 3.76", "S -0.81 -0.57 3.49", "Ga 1.03 1.35 1.66", "Ga -1.59 1.28 1.45", "Ga -0.30 -1.91 1.70", "S 3.63 0.26 2.41", "S -2.19 -3.12 2.37", "S -3.73 0.24 2.32", "S 1.61 3.54 2.42", "S 1.67 -2.93 2.47"], "next_states_found": [{"higher_by_eV": {"HSE06": 0.11}, "net_spin_μB": 0, "structure": "One S lies 2.37 Å beyond the sheet's outer plane of atoms, leaning from its nearest atom, with 1 S at 1.99 Å. Of the host's atoms, these have drawn apart: Ga–S from 2.33 to 2.84 Å. The sheet bends by 0.2 Å across the cell."}]}], "lowest_neutral_shapes_of_the_search": [{"method": "r²SCAN+rVV10, roughly, in the small cell", "above_the_lowest_eV": 0.0, "net_spin_μB": 0, "structure": "One S lies 1.88 Å beyond the sheet's outer plane of atoms, in line with a site of S along the normal, with 1 S at 1.97 Å."}, {"method": "r²SCAN+rVV10, roughly, in the small cell", "above_the_lowest_eV": 0.3, "net_spin_μB": 0, "structure": "One S lies 1.07 Å beyond the sheet's outer plane of atoms, bridging two atoms, with 1 S at 2.02 Å and 1 Ga at 2.28 Å. Of the host's atoms, these have drawn apart: Ga–S from 2.33 to 3.30 Å."}, {"method": "r²SCAN+rVV10, roughly, in the small cell", "above_the_lowest_eV": 0.6, "net_spin_μB": 0, "structure": "One S lies 1.15 Å beyond the sheet's outer plane of atoms, with 1 S at 2.05 Å and 1 Ga at 2.38 Å."}], "the_same_neutral_atoms_as_another_defect": {"lower_by_eV": {"HSE06": 1.27, "r²SCAN+rVV10": 1.23}, "method": "HSE06", "net_spin_μB": 0, "structure": "One S lies in the sheet's middle plane, bridging two atoms, with 2 Ga at 2.19 Å. Of the host's atoms, these have drawn apart: Ga–Ga from 2.46 to 4.17 Å."}, "run_times": ["r²SCAN+rVV10 single point in our DFT code (48 atoms): 14 s on 4 vCPUs (AMD EPYC).", "r²SCAN+rVV10 rough relaxations of the search, up to eight in turn, in our DFT code, 16 runs (49 atoms): 98 to 1,028 s each on 4 vCPUs (AMD EPYC, Intel Xeon).", "relaxations with a learned potential, and not DFT (49 atoms): 13 s on one shared H100.", "relaxations with the learned potential PET-MAD, and not DFT (49 atoms): 95 s on 16 vCPUs (AMD EPYC).", "r²SCAN+rVV10 single point in our DFT code, 7 runs (144 to 145 atoms): 38 to 168 s each on 16 vCPUs (AMD EPYC).", "r²SCAN+rVV10 relaxation in our DFT code, 16 runs (145 atoms): 74 to 852 s each on 16 vCPUs (AMD EPYC, Intel Xeon).", "HSE06 single point in our DFT code (144 atoms): 14 s on one H200.", "HSE06 relaxation in our DFT code, 20 runs (145 atoms): 15 to 43 s each on one H200.", "r²SCAN+rVV10 search for a lower electronic state in our DFT code, 8 runs (145 atoms): 155 to 536 s each on 16 vCPUs (AMD EPYC, Intel Xeon).", "HSE06 search for a lower electronic state in our DFT code, 5 runs (145 atoms): 32 to 49 s each on one H200.", "screened hybrid single point in our DFT code (144 atoms): 35 s on one H200.", "screened hybrid single point with a search for a lower electronic state in our DFT code, 4 runs (145 atoms): 39 to 155 s each on one H200.", "rev-vdW-DF2 single point in our DFT code (144 atoms): 43 s on 16 vCPUs (AMD EPYC).", "rev-vdW-DF2 relaxation with a search for a lower electronic state in our DFT code, 5 runs (145 atoms): 116 to 481 s each on 16 vCPUs (AMD EPYC).", "r²SCAN+rVV10 spin–orbit single point in our DFT code (144 atoms): 12 s on one H200.", "r²SCAN+rVV10 spin–orbit single point with a search for a lower electronic state in our DFT code, 5 runs (145 atoms): 12 to 62 s each on one H200.", "HSE06 search for a lower electronic state in our DFT code, 2 runs (145 atoms): 1,350 to 2,681 s each on 16 vCPUs (Intel Xeon).", "screened hybrid single point with a search for a lower electronic state in our DFT code (145 atoms): 166 s on one H100."]}